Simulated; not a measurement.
{"formula": "MgCd(NO2)4·2H2O", "space_group": "C2/c", "property": "elastic stiffness", "method": {"name": "r²SCAN, from the stresses under strains of about 1% with the atoms relaxed, at 0 K", "program": "dft", "known_error": "In our tests of r²SCAN on semiconductors and insulators without moments, the bulk modulus was typically 6% from the measured one (167 crystals), and the shear modulus 4%, mostly too high (57)."}, "notes": ["The constants are the independent ones, in Voigt's notation, with x along a and y in the plane of a and b.", "The first three moduli are a polycrystal's, as Hill's means of Reuss's and Voigt's bounds, and they give the sound speeds and the Debye temperature. The hydrostatic bulk modulus is a single crystal's, in the limit of zero pressure. The minimum conductivity is Cahill's estimate of what vibrations alone would carry in the same solid fully disordered, at high temperature, and isn't the crystal's.", "An elastically stable crystal can still have unstable vibrations.", "The remaining notes are on the crystal's structure and ground state.", "The gap in r²SCAN is typically 20 to 30% too narrow, by our tests."], "structure": {"cell": {"a": 11.405, "b": 6.893, "c": 12.002, "beta": 91.63}, "sites": [["Mg", "4c", 0.25, 0.25, 0], ["Cd", "4e", 0, 0.0125, 0.25], ["N", "8f", 0.0093, 0.2825, 0.9205], ["N", "8f", 0.1781, 0.3133, 0.2283], ["H", "8f", 0.1813, 0.4014, 0.4323], ["H", "8f", 0.1801, 0.3962, 0.5609], ["O", "8f", 0.078, 0.2431, 0.6398], ["O", "8f", 0.0976, 0.1777, 0.9013], ["O", "8f", 0.1224, 0.2727, 0.3131], ["O", "8f", 0.1538, 0.2032, 0.1467], ["O", "8f", 0.2153, 0.4637, 0.4989]], "relaxed_in": "r²SCAN", "starting_structure": "a measured one from the Crystallography Open Database"}, "values": {"bulk_modulus_GPa": 26.1, "shear_modulus_GPa": 10.8, "young_modulus_GPa": 28.4, "poisson_ratio": 0.32, "elastically_stable": true, "elastic_constants_GPa": {"C11": 33.8, "C12": 18.8, "C13": 17.5, "C22": 38.7, "C23": 23.6, "C33": 47.2, "C44": 11.7, "C55": 12.0, "C66": 10.9, "C15": -0.8, "C25": -1.7, "C35": -0.2, "C46": 0.7}, "density_g_per_cm3": 2.51, "hydrostatic_bulk_modulus_GPa": 25.7, "bulk_modulus_bounds_GPa": [25.7, 26.6], "shear_modulus_bounds_GPa": [10.6, 10.9], "universal_anisotropy_index": 0.18, "bulk_over_shear_modulus": 2.43, "young_moduli_along_x_y_z_GPa": [23.6, 23.1, 31.3], "linear_compressibilities_along_x_y_z_per_TPa": [18.8, 11.7, 8.36], "longitudinal_sound_speed_km_per_s": 4.01, "transverse_sound_speed_km_per_s": 2.07, "mean_sound_speed_km_per_s": 2.32, "debye_temperature_K": 303, "minimum_lattice_thermal_conductivity_W_per_m_K": 0.88}, "ground_state": {"method": "r²SCAN", "program": "dft", "energy_above_hull_meV_per_atom": 99, "magnetic_order": "none"}, "run_times": {"this_property": ["r²SCAN relaxation in a fixed cell for the elastic constants, 9 runs (40 atoms, 50 k-points): from 20 s (4 steps) to 49 s (7 steps) on 16 vCPUs, summing to 5.2 min."]}}